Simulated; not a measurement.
{"formula": "Mn5Ir", "space_group": "Cmmm", "property": "magnetocrystalline anisotropy and orbital moments", "method": {"name": "r²SCAN with spin–orbit coupling, in the projected form, by second variation, summed by tetrahedra", "program": "dft", "known_error": "On 20 ferromagnetic metals in our tests, given their measured structures and orders, it had the measured easy direction for 16 and the anisotropy constant within a factor of two for 10, but another order can reverse its sign. r²SCAN has no unique form for spins that can tilt. On 60 random magnets with small cells, in the DFT code but with smearing, older PAW data and coarser k-meshes, the spin–orbit part in its multicollinear form, which we trust less, differed from the projected form's by a median of 21%, and had the other sign for 6. In the projected form, second variation came within 10% of self-consistent runs for 56 of the 58 of those that had both."}, "notes": ["The anisotropy field is 2K/M, the magnetic hardness is √(K/μ₀M²), and the bound on the energy product is for a coercivity as large as that field.", "With so heavy an element, second variation can be a third off a self-consistent result.", "The anisotropy is for 0 K, and includes the dipolar energy. We haven't tested the orbital moments against measurements.", "The remaining notes are on the crystal's structure and ground state.", "A non-collinear magnetic order, of which none was calculated, may be lower.", "r²SCAN can give a metal moments that are too large, or that the real one lacks, and can choose the wrong order.", "r²SCAN's large moments on Mn made several metals' volumes over 5% too large in our tests."], "caution": "The crystal's structure or ground state is in some doubt; see the notes after the results.", "values": {"anisotropy_constant_MJ_per_m3": 5.58, "anisotropy_energy_meV_per_magnetic_atom": 0.59, "easy_axis": "a", "hard_axis": "c", "direction_is_clear_of_the_k_point_error": true, "anisotropy_field_T": 34, "magnetic_hardness_parameter": 6.35, "bound_on_the_energy_product_kJ_per_m3": 35, "spin_magnetisation_T": 0.42, "orbital_moments_μB": {"spins along a": {"Mn1": 0.025, "Mn2": 0.023, "Mn3": 0.02, "Ir": 0.024}, "spins along b": {"Mn1": 0.038, "Mn2": 0.016, "Mn3": 0.021, "Ir": -0.018}}}, "structure": {"cell": {"a": 3.823, "b": 11.395, "c": 3.871}, "sites": [["Mn", "2a", 0, 0, 0], ["Mn", "4i", 0, 0.3381, 0], ["Mn", "4j", 0, 0.1643, 0.5], ["Ir", "2c", 0.5, 0, 0.5]], "relaxed_in": "r²SCAN", "starting_structure": "a calculated one from the Alexandria database"}, "ground_state": {"method": "r²SCAN", "program": "dft", "energy_above_hull_meV_per_atom": 12, "magnetic_order": "ferrimagnetic", "kind_of_order_is_decided_in_this_method": false}, "notes_on_the_results": {"notes": ["In the calculated order, spins are opposed in all of the Mn1–Mn2 pairs at 2.66 Å and in none of the Mn1–Mn3 pairs at 2.69 Å. An element's sites are numbered as they come in the structure. The real crystal's pattern can be another.", "Spin–orbit coupling is added to the collinear state by second variation. In r²SCAN the spin moments within atomic spheres are Mn1 3.51, Mn2 −3.82, Mn3 3.59, Ir 0.06 μB.", "The easiest direction is a. Spins along b cost 0.59 meV per magnetic atom more, and along c, the hardest, 1.18. The barrier between the first two is K = 5.58 MJ/m³, to within about 0.12 from the k-points and how they are summed.", "In meV per magnetic atom, the energy along b less that along a is made of +0.64 from spin–orbit coupling in second variation with smearing, +0.01 from removing the smearing and −0.06 from the dipolar fields between the atoms (without a sample's shape). Half the change in each element's spin–orbit energy is Mn +0.04, Ir +0.62. That splits what two elements cause together equally between them, and would add up to the first part if second order were exact.", "Orbital moments are means over a site's atoms, projected on orthogonalised (Löwdin) atomic orbitals, in second variation, and positive where parallel to the atom's spin.", "The dipolar part is summed over the spin density of the run without spin–orbit coupling. It leaves out each atom's field on itself, taking an atom to be all the points that lie nearest to it.", "In its projected form, r²SCAN sees the spin density only along the direction that is being tested, so a tilt of the spins away from that direction has no exchange field.", "The finest k-mesh has 4,608 points. The directions' energies are summed on it by tetrahedra, which have no smearing but converge more slowly with the k-mesh. The density, the spin and orbital moments and the elements' shares have a Gaussian smearing of 0.1 eV. The PAW data and the cutoff, of 627 eV, are the defaults of the DFT code.", "The remaining notes are on the crystal's structure and ground state.", "The magnetic order is undecided, since the lowest states are too close to rank with confidence."]}, "run_times": {"this_property": ["r²SCAN single point (6 atoms, 576 k-points, spin-polarised): 17 s on 4 vCPUs (Intel Xeon).", "NumPy and SciPy, dipolar sum over the spin density: 2 s on 4 vCPUs (Intel Xeon).", "r²SCAN single point with force-theorem magnetic anisotropy, continued from the converged state (6 atoms, 576 k-points, 4,608-point k-mesh for the non-self-consistent bands, spin-polarised): 2.8 min on 4 vCPUs (Intel Xeon).", "Together these used 12 vCPU-minutes."]}}